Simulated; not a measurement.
{"formula": "BaTiSi3O9", "space_group": "P-6c2", "property": "relaxed structure and ground state", "method": {"name": "rev-vdW-DF2", "program": "VASP 6.6.1", "in_general": "The crystal is relaxed with density functional theory in VASP, a plane-wave PAW code, using rev-vdW-DF2, a nonlocal van der Waals functional, with spin. DFT starts from a learned potential's guess (PET-MAD or PET-OMat) where that lies near the starting structure, and from the starting structure too where the guess goes far. A few collinear magnetic orders are tried wherever a moment survives, and the relaxation keeps the starting symmetry unless such an order lowers it. All this is at 0 K, for perfectly ordered crystals, without zero-point energy, spin–orbit coupling or a Hubbard U. VASP gives the energies, forces and stresses, and our own optimiser moves the atoms and the cell, with the stress corrected for the finite cutoff."}, "structure": {"cell": {"a": 6.665, "c": 9.842}, "sites": [["Ba", "2a", 0, 0, 0], ["Ti", "2c", "1/3", "2/3", 0], ["Si", "6k", 0.4466, 0.0437, 0.25], ["O", "6k", 0.4101, 0.2725, 0.25], ["O", "12l", 0.0976, 0.4192, 0.1125]], "relaxed_in": "rev-vdW-DF2", "starting_structure": "a measured one from the Crystallography Open Database", "before_relaxation": {"space_group": "P-6c2", "cell": {"a": 6.641, "c": 9.759}, "sites": [["Ba", "2a", 0, 0, 0], ["Ti", "2c", "1/3", "2/3", 0], ["Si", "6k", 0.4484, 0.0439, 0.25], ["O", "6k", 0.4132, 0.2726, 0.25], ["O", "12l", 0.0969, 0.4213, 0.1128]]}}, "values": {"volume_Å3_per_atom": 13.52, "density_g_per_cm3": 3.63, "formation_energy_eV_per_atom": -3.073, "band_gap_eV": 3.22, "least_direct_gap_eV": 3.25, "magnetic_order": "none"}, "measured": ["Measured at an unlisted temperature: a = 6.641 Å and c = 9.759 Å (Fischer, Zeitschrift für Kristallographie 129, 222, 1969; COD 9008168). The relaxed volume is 1.6% larger. In the measured cell, the relaxed fractional coordinates put every atom within 0.02 Å of its measured place."], "notes_on_the_results": {"notes": ["Relaxed BaTiSi₃O₉: space group P-6c2, 28 atoms in the primitive cell, 13.52 Å³ per atom, 3.63 g/cm³", "Neighbours: Ba has 12 O (6 at 2.76 and 6 at 3.44 Å). Ti has 6 O at 1.96 Å [TiO₆ octahedron]. Si has 4 O (2 at 1.62, 1 at 1.65 and 1 at 1.66 Å) [SiO₄ tetrahedron, angles 105 to 113°]. O1 has 2 Si at 1.65 and 1.66 Å (132° apart) and 2 Ba at 3.44 Å. O2 has 1 Si at 1.62 Å, 1 Ti at 1.96 Å (Si–O–Ti 136°) and 1 Ba at 2.76 Å. The shortest Si–Si distance is 3.02 Å, Ti–Si 3.32 Å, Ba–Si 3.76 Å and Ba–Ti 3.85 Å.", "Formation energy: −3.073 eV per atom, from bcc Ba (space group Im-3m), ω-Ti (space group P6/mmm; rev-vdW-DF2 puts this form 11 meV per atom lower than hcp Ti), Si (space group Fd-3m) and O₂ molecules.", "Magnetism: no moments survive from a start with parallel spins.", "Band gap (rev-vdW-DF2): 3.22 eV, indirect, from K to Γ. The least direct gap is 3.25 eV, at M."]}, "run_times": {"this_calculation": ["VASP, rev-vdW-DF2 single point, 2 runs (28 atoms): 71 s (18 k-points, spin-polarised, light settings) and 2.3 min (75 k-points) on 32 vCPUs.", "The learned potential PET-OMat, finite-difference Hessian to precondition DFT's relaxation (28 atoms): 8 s on 4 vCPUs (AMD EPYC).", "VASP, rev-vdW-DF2 relaxation (28 atoms, 18 k-points, 3 steps): 3.0 min on 32 vCPUs (Intel Xeon).", "VASP, rev-vdW-DF2 single point with band energies (28 atoms, 48 k-points, bands at 68 k-points): 5.4 min on 32 vCPUs (AMD EPYC).", "Together these used 6.4 vCPU-hours."]}}